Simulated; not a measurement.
{"formula": "SrCo2O4", "space_group": "P2_1/m", "property": "electric field gradients and quadrupole couplings", "method": {"name": "r²SCAN+U (U = 2.3 eV on Co)", "program": "dft", "known_error": "In our tests on 74 crystals, none a known magnet or with a U, 83 quadrupole couplings lay typically 10% from the measured ones, but small ones can be far off, and in four salts with nearly degenerate d orbitals Fe's Mössbauer splittings were mostly 1.6 to 3 times too large."}, "notes": ["The gradients are for atoms at rest. Vzz is the tensor's principal value of largest size. A coupling is the size of eQVzz/h, for the isotope's tabulated quadrupole moment Q (Stone, IAEA, INDC(NDS)-0833, 2021). A site's number counts its element's sites in the structure's order.", "The remaining notes are on the crystal's structure and ground state.", "In a compound of low-spin Fe, Co or Ni without moments, the gap in r²SCAN+U can be too wide as well as too narrow."], "caution": "The crystal's structure or ground state is in some doubt; see the notes after the results.", "values": {"sites": {"Sr": {"Vzz_1e21_V_per_m2": -4.7, "asymmetry": 0.46, "isotope": "87Sr", "quadrupole_coupling_size_MHz": 34.7, "highest_NQR_line_MHz": 5.67}, "Co1": {"Vzz_1e21_V_per_m2": 3.84, "asymmetry": 0.23, "Vzz_axis": "along b (towards a neighbouring O)", "isotope": "59Co", "quadrupole_coupling_size_MHz": 39.0, "highest_NQR_line_MHz": 8.3}, "Co2": {"Vzz_1e21_V_per_m2": 6.75, "asymmetry": 0.17, "Vzz_axis": "along b (towards a neighbouring O)", "isotope": "59Co", "quadrupole_coupling_size_MHz": 68.6, "highest_NQR_line_MHz": 14.6}, "O1": {"Vzz_1e21_V_per_m2": -8.13, "asymmetry": 0.31, "isotope": "17O", "quadrupole_coupling_size_MHz": 5.03, "highest_NQR_line_MHz": 1.48}, "O2": {"Vzz_1e21_V_per_m2": 5.05, "asymmetry": 0.15, "isotope": "17O", "quadrupole_coupling_size_MHz": 3.13, "highest_NQR_line_MHz": 0.933}, "O3": {"Vzz_1e21_V_per_m2": -8.45, "asymmetry": 0.24, "isotope": "17O", "quadrupole_coupling_size_MHz": 5.23, "highest_NQR_line_MHz": 1.55}, "O4": {"Vzz_1e21_V_per_m2": 3.64, "asymmetry": 0.09, "isotope": "17O", "quadrupole_coupling_size_MHz": 2.25, "highest_NQR_line_MHz": 0.674}}}, "structure": {"cell": {"a": 5.664, "b": 3.842, "c": 7.246, "beta": 101.3}, "sites": [["Sr", "2e", 0.2308, 0.25, 0.4257], ["Co", "2e", 0.3475, 0.25, 0.8832], ["Co", "2e", 0.8459, 0.25, 0.8917], ["O", "2e", 0.0442, 0.25, 0.7054], ["O", "2e", 0.1443, 0.25, 0.0677], ["O", "2e", 0.5578, 0.25, 0.7057], ["O", "2e", 0.64, 0.25, 0.0697]], "relaxed_in": "r²SCAN+U (U = 2.3 eV on Co)", "starting_structure": "a calculated one, made by putting other elements into a structure from the Materials Project or the Crystallography Open Database and relaxing it with the learned potential PET-OMat"}, "ground_state": {"method": "r²SCAN+U", "program": "dft", "energy_above_hull_meV_per_atom": 53, "magnetic_order": "none"}, "notes_on_the_results": {"notes": ["By Löwdin's projections, Co1's d orbitals hold 7.26 electrons, and dxy + dx²−y² − (dxz + dyz)/2 − dz² is +0.05, with z along the axis of Vzz; Co2's d orbitals hold 7.28 electrons, and dxy + dx²−y² − (dxz + dyz)/2 − dz² is +0.10, with z along the axis of Vzz. These counts move charge from anions to cations, so they compare only between sites with like neighbours, and to about 0.03 electron. A positive imbalance makes Vzz more positive, but uneven p orbitals, which aren't counted, often outweigh it.", "The remaining notes are on the crystal's structure and ground state.", "The crystal lies 53 meV per atom above another structure of this formula, one built by analogy with a form of CaCo₂O₄, in space group Pmmn."]}, "run_times": {"this_property": ["r²SCAN+U single point with electric field gradients (14 atoms, 240 k-points): 33 s on 4 vCPUs (AMD EPYC).", "r²SCAN+U single point (14 atoms, 240 k-points): 31 s on 4 vCPUs (AMD EPYC).", "Together these used 4.3 vCPU-minutes."]}}